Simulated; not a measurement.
{"fragment": "Mo(CH3C(CH2)(CH3)N)((CH3)3CN)(N(CH3)2)2", "formula": "MoC12H29N4", "face": "β-Mo₂N(001)", "about": "Part of a network of reactions for the thermal atomic layer deposition of Mo2N on itself. The slab was cut from the crystal at rev-vdW-DF2's lattice (a = 4.244, c = 7.987 Å), and is 10.3 Å thick, with its lowest 67% of atoms held and Mo and N outermost. In rev-vdW-DF2 it had the lowest surface energy of 12 endings with the film's own formula, of 8 low-index faces that aren't polar, each in its smallest cell. In rev-vdW-DF2's tests of this slab with Cl, CO and an adatom, a finer k-mesh than the energies' moved an energy of adsorption by up to 0.03 eV (1.3%), a wider cell (where the site was the same) by 0.01 eV (0.4%), and more held layers by 0.01 eV (0.6%), where the percentages are of those energies' mean size. In rev-vdW-DF2 3.5% of the bulk crystal's phonon modes are imaginary, down to 125i cm⁻¹, so it may distort, though this slab didn't. By that functional's static energies this ending would take up more N wherever the film is stable, so a lone fragment here binds to a face that would probably be partly covered. Vibrations are taken on a rigid slab, so by the reduced mass the stretch of a bond to one of its N, other than H's, can be a quarter or more too low. The film is taken to be this form of the crystal, though it may grow in another, or be amorphous.", "method": "Plane-wave PAW DFT. rev-vdW-DF2 made the structures and vibrations, from starts that learned potentials proposed, and r²SCAN+rVV10, optB88-vdW and RPBE are single points on those structures. optB88-vdW is close kin to rev-vdW-DF2, so their agreement shows little, and RPBE has no dispersion, so it binds large fragments too weakly. A star marks what is adsorbed. Each fragment is alone in its cell on a clean face, where a film that grows is crowded and rough. Energies are electronic, with no zero-point energy unless they say so. The slab is Mo108N54, with its lowest 108 atoms held, in a cell of 1.62 nm² by 30 Å, with a dipole correction. Its k-mesh is 2×2 shifted for structures and 2×2 shifted for energies, which are extrapolated from a Gaussian smearing of 0.2 eV. Each energy had a search for lower electronic states. rev-vdW-DF2's also tested for a magnet, and the other methods have spin only where it found one. Free molecules and solids were relaxed in rev-vdW-DF2 too, in cells and meshes of their own, and each method has one cutoff for them and the slab. Atoms count as bonded within 1.22 times the sum of their covalent radii plus 0.1 Å, and hollows of different stacking aren't told apart. Wavenumbers are with the slab held still, so by the reduced mass the stretch of a bond to one of its atoms is too low, by up to about half where that atom is much the lighter.", "search": "The learned potential PET-MAD relaxed 112 starts, which were made by docking it at random sites. It then tried 96 changes to the lowest. Another learned potential relaxed 144 more starts. DFT relaxed 3 of the proposed structures.", "known_errors": ["Against 9 binding energies of H, O and small molecules on Ru, Rh and Ir, derived from measurements, the mean absolute error was 0.33 eV (29% of the mean size) in rev-vdW-DF2, 0.49 (43%) in r²SCAN+rVV10, 0.33 (29%) in optB88-vdW and 0.29 (25%) in RPBE. In rev-vdW-DF2, all of them were too strong. RPBE's error is mostly that of NH₃ and two alkanes, which it binds too weakly or not at all. In rev-vdW-DF2, 7 differences between them of over 0.2 eV (0.61 on average) were 25% off, and 100% had the right sign. So rev-vdW-DF2 missed our pass mark (0.2 eV and 25%, with differences under 50% off and 85% right in sign). Trends between faces are barely tested. No measured case had a halogen, a precursor or a large ligand, or was on Mo or a compound.", "In all 26 whole reactions that were checked against tabulated enthalpies (of metal halides, carbonyls and RuO₄), all four methods put the way from the gaseous precursor to the film too far uphill, by a mean 1.6 to 1.9 eV a molecule (47% to 57% of the mean size). Their spread doesn't show this error, and how it's shared among the steps is unknown.", "A random 75 early fragments were searched again, about three times as hard and from another seed. In rev-vdW-DF2 that found a state over 0.1 eV lower (3% of a mean formation energy) in 6 of them, by at most 0.8 eV. The larger ones among them had had about 50 to 65 starts on PET-MAD, where later ones have 112."], "first_starts_that_became_something_else_on_PET-MAD": {"Mo(CH3C(CH2)(CH3)N)((CH3)3CN)(N(CH3)2)* + N(CH3)2*": 12, "Mo(cyclo[C(CH3)2CH2N])((CH3)3CN)(N(CH3)2)2*": 5, "Mo((CH3)3CN)(N(CH3)2)2N* + CH3C(CH2)CH3*": 2, "Mo(CH3C(CH2)(CH3)N)(N(CH3)2)2* + (CH3)3CN*": 2, "others": 3}, "formation_energy_eV": {"reaction": "Mo(solid) + 12 CH4(g) + 4 NH3(g) → Mo(CH3C(CH2)(CH3)N)((CH3)3CN)(N(CH3)2)2* + 15.5 H2(g)", "rev-vdW-DF2": 5.35, "r²SCAN+rVV10": 6.08, "optB88-vdW": 4.82, "RPBE": 12.43, "range": "7.61 eV, 106% of their mean size (1.26 eV without RPBE)", "signs": "agree"}, "in_rev-vdW-DF2": {"bonded": "Mo to 4 Mo; C to 1 Mo; N to 1 Mo (×4)", "bonds_to_the_slab_Å": {"Mo1–Mo(s)": [2.78, 2.82, 2.83, 2.86], "C2–Mo(s)": [2.25], "N14–Mo(s)": [2.03], "N28–Mo(s)": [2.05], "N33–Mo(s)": [2.16], "N42–Mo(s)": [2.15]}, "own_bonds_Å": {"C2–C5": 1.57, "C5–C6": 1.54, "C5–C10": 1.54, "Mo1–N14": 1.99, "C5–N14": 1.49, "C15–C19": 1.55, "C19–C20": 1.55, "C19–C24": 1.54, "Mo1–N28": 2.0, "C19–N28": 1.49, "Mo1–N33": 2.28, "C29–N33": 1.46, "N33–C34": 1.46, "Mo1–N42": 2.22, "C38–N42": 1.47, "N42–C43": 1.47}, "bader_charge_e": -1.75, "bader_charges_e": {"Mo1": 1.31, "C2": -0.33, "C5": 0.35, "C6": 0.02, "C10": 0.01, "N14": -1.1, "C15": 0.02, "C19": 0.36, "C20": -0.01, "C24": 0.02, "N28": -1.11, "C29": 0.3, "N33": -1.09, "C34": 0.31, "C38": 0.31, "N42": -1.09, "C43": 0.3}, "work_function_eV": {"clean": 4.16, "with_it": 3.36}, "d_band_centre_of_the_bonded_atoms_when_clean_eV": -0.32, "largest_move_of_a_slab_atom_Å": 0.25, "wavenumbers_cm-1": "57 79 83 91 112 117 137 158 167 167 174 181 190 197 204 210 222 233 245 256 257 267 273 274 282 295 303 306 314 337 344 349 353 362 375 405 411 419 443 456 506 511 518 519 531 548 550 572 604 759 766 853 866 874 876 902 908 931 935 944 956 977 1001 1003 1011 1011 1032 1049 1068 1095 1110 1117 1123 1127 1129 1131 1160 1179 1181 1190 1196 1273 1289 1310 1338 1344 1348 1364 1368 1389 1393 1395 1402 1408 1411 1417 1421 1425 1429 1430 1435 1436 1436 1440 1445 1447 1452 1459 1470 2660 2715 2765 2768 2818 2832 2835 2888 2889 2890 2894 2901 2926 2933 2935 2965 2968 2976 2991 2995 3026 3041 3051 3057 3070 3129 3139 3163 3171", "poses_and_their_eV_above_it_on_the_structures_mesh": [["Mo to 4 Mo; C to 1 Mo; N to 1 Mo (×4)", 0.0], ["Mo to 4 Mo; C to 1 Mo; N to 1 Mo (×4)", 0.07], ["Mo to 4 Mo; C to 1 Mo; N to 1 Mo (×3)", 0.37]], "structure_Å": "Mo1 0.00 0.00 1.76; C2 -4.10 -1.49 2.06; H3 -3.81 -2.44 2.53; H4 -5.13 -1.31 2.41; C5 -3.21 -0.32 2.63; C6 -2.78 -0.58 4.08; H7 -3.66 -0.78 4.72; H8 -2.12 -1.45 4.15; H9 -2.25 0.29 4.49; C10 -4.13 0.93 2.68; H11 -3.63 1.82 3.07; H12 -4.54 1.12 1.66; H13 -5.01 0.72 3.31; N14 -1.99 -0.06 1.82; C15 3.90 1.22 3.10; H16 3.35 2.08 3.50; H17 4.30 1.49 2.10; H18 4.77 1.04 3.75; C19 3.04 -0.06 3.00; C20 4.08 -1.18 2.75; H21 4.85 -1.18 3.54; H22 3.67 -2.20 2.72; H23 4.61 -0.95 1.80; C24 2.35 -0.28 4.36; H25 3.08 -0.31 5.18; H26 1.64 0.54 4.56; H27 1.79 -1.22 4.37; N28 1.99 0.02 1.95; C29 -1.16 -3.04 2.37; H30 -1.14 -3.21 3.46; H31 -2.08 -2.53 2.10; H32 -1.14 -4.06 1.91; N33 0.01 -2.28 1.93; C34 1.17 -3.00 2.47; H35 1.20 -4.04 2.05; H36 2.08 -2.48 2.20; H37 1.10 -3.11 3.57; C38 -1.23 2.81 2.59; H39 -1.23 3.91 2.43; H40 -2.13 2.38 2.16; H41 -1.23 2.64 3.69; N42 -0.03 2.21 1.98; C43 1.10 2.89 2.61; H44 2.04 2.54 2.18; H45 1.02 3.99 2.45; H46 1.11 2.72 3.71; Mo(s) -2.02 0.06 -0.20; Mo(s) 2.12 0.08 -0.10; Mo(s) 0.04 2.11 -0.17; Mo(s) 0.09 -1.97 -0.20; Mo(s) -4.24 -1.95 -0.14"}, "run_times": ["a search for a fragment's poses with the learned potential PET-MAD (208 atoms): 2,953 s on 16 vCPUs (AMD EPYC).", "relaxations with a learned potential, and not DFT (208 atoms): 48 s on one shared H100.", "rev-vdW-DF2 relaxation of a slab, 4 runs (162 to 208 atoms): 446 to 2,275 s each on 16 vCPUs (AMD EPYC, Intel Xeon).", "rev-vdW-DF2 single point on a slab, with a search for lower electronic states, 3 runs (162 to 208 atoms): 199 to 755 s each on 16 vCPUs (AMD EPYC, Intel Xeon).", "r²SCAN+rVV10 single point on a slab, with a search for lower electronic states, 2 runs (162 to 208 atoms): 313 to 519 s each on 16 vCPUs (AMD EPYC, Intel Xeon).", "optB88-vdW single point on a slab, with a search for lower electronic states, 2 runs (162 to 208 atoms): 121 to 408 s each on 16 vCPUs (AMD EPYC, Intel Xeon).", "RPBE single point on a slab, with a search for lower electronic states, 2 runs (162 to 208 atoms): 101 to 205 s each on 16 vCPUs (Intel Xeon).", "rev-vdW-DF2 force constants of an adsorbate by finite differences in the DFT code, 8 runs (208 atoms): 1,937 to 6,121 s each on 16 vCPUs (AMD EPYC, Intel Xeon)."]}